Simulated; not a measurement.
{"formula": "Cs8Sb2S", "space_group": "Immm", "property": "relaxed structure and formation energy", "method": {"name": "r²SCAN+rVV10", "program": "dft"}, "notes": ["The values with spin–orbit coupling rest on a further run, with no atom moved. All the others leave it out.", "The hull is built from a list of measured and predicted phases of these elements, in the same method. Most of those were relaxed by a learned potential and then loosely by DFT, which in a few left the potential's cell as it was.", "A label such as Cs1 counts that element's sites, in the structure's order.", "The formation energy is relative to bcc Cs, rhombohedral Sb and orthorhombic S₈.", "Without spin–orbit coupling, a narrow gap in r²SCAN+rVV10 of a compound of Sb, Te, Hg or Tl can be too wide as well as too narrow."], "values": {"formation_energy_eV_per_atom": -0.749, "energy_above_hull_meV_per_atom": 21, "cohesive_energy_eV_per_atom": 2.1, "band_gap_eV": 0.78, "gap_is_direct": false, "least_direct_gap_eV": 0.99, "density_g_per_cm3": 4.33, "volume_Å3_per_atom": 46.64, "magnetic_order": "none", "formation_energy_with_spin_orbit_eV_per_atom": -0.751, "band_gap_with_spin_orbit_eV": 0.74, "least_direct_gap_with_spin_orbit_eV": 0.92, "dimensions_of_bonding": 3, "is_polar": false, "nearest_neighbours_Å": {"Cs–S": 3.41, "Cs–Cs": 3.78, "Cs–Sb": 3.87}, "neighbours": {"Cs1": "2 S at 3.79 Å, 2 Sb at 4.00 Å and 8 Cs at 4.14 to 4.31 Å", "Cs2": "8 Cs (2 at 3.78, 4 at 3.96 and 2 at 4.30 Å) and 4 Sb (2 at 3.98 and 2 at 4.26 Å)", "Cs3": "1 S at 3.41 Å, 3 Cs (1 at 3.78 and 2 at 3.96 Å) and 3 Sb (2 at 3.87 and 1 at 4.10 Å)", "Sb": "12 Cs at 3.87 to 4.26 Å [anticuboctahedron]", "S": "8 Cs (4 at 3.41 and 4 at 3.79 Å) [SCs₈ cube]"}, "lowest_mixture_of_other_formulas": [{"formula": "Cs3Sb", "space_group": "Pmmn", "share_of_atoms": 0.727, "formation_energy_eV_per_atom": -0.578, "structure_is_from": "our own calculations"}, {"formula": "Cs2S", "space_group": "Pnma", "share_of_atoms": 0.273, "formation_energy_eV_per_atom": -1.279, "structure_is_from": "the Materials Project"}], "energy_above_that_mixture_meV_per_atom": 21}, "structure": {"cell": {"a": 6.321, "b": 8.495, "c": 19.109}, "sites": [["Cs", "4g", 0, 0.2465, 0], ["Cs", "4i", 0, 0, 0.1965], ["Cs", "8l", 0, 0.2498, 0.3603], ["Sb", "4j", 0.5, 0, 0.3234], ["S", "2b", 0, 0.5, 0.5]], "relaxed_in": "r²SCAN+rVV10", "before_relaxation": {"source": "a calculated one from the Alexandria database", "space_group": "C2/m", "cell": {"a": 22.165, "b": 6.379, "c": 8.763, "beta": 110.83}, "sites": [["Cs", "4i", 0.1019, 0, 0.4069], ["Cs", "4i", 0.1552, 0, 0.9428], ["Cs", "4i", 0.2854, 0, 0.717], ["Cs", "4i", 0.485, 0, 0.2157], ["Sb", "4i", 0.3315, 0, 0.3268], ["S", "2a", 0, 0, 0]]}}, "notes_on_the_results": {"notes": ["DFT reaches this structure both by itself and after a learned potential has taken the relaxation's first steps. No distortion of lower symmetry was looked for, except any that an order of spins or orbitals brings, so the crystal may be unstable against one.", "The crystal's relaxation began in space group C2/m with 11 atoms in the primitive cell, and ended within 0.03 Å of the higher symmetry of space group Immm.", "No other structure of this formula was found to lie lower.", "No moments survive from a start with parallel spins.", "The band gap is indirect, from a point near k = (0.4, 0, 1) to Γ. The least direct gap lies at Γ. Here k is in the reciprocal axes of the conventional cell."], "on_the_method": {"known_error": "On compounds with a large volume per atom in our tests, it missed measured formation enthalpies by 0.06 eV per atom and volumes by 1.7% on average. Its competing phases and elements may have used any of our builds. Put on one zero, their energies agreed within 0.13 meV per atom in nine of ten, but about one magnetic run in fifty ended in another state."}}, "run_times": {"relaxation_and_ground_state": ["The learned potential PET-MAD, first guess at the structure, which DFT may not use (11 atoms): 16 s on 4 vCPUs (AMD EPYC).", "r²SCAN+rVV10 single point, 3 runs (11 atoms): from 20 s (24 k-points) to 34 s (20 k-points, spin-polarised) on 4 vCPUs (Intel Xeon), summing to 87 s.", "r²SCAN+rVV10 relaxation, 5 runs (11 atoms): from 8 s (20 k-points, 7 steps) to 36 s (50 k-points, 7 steps) on 16 vCPUs (Intel Xeon), summing to 77 s.", "r²SCAN+rVV10 single point with band energies, 3 runs (11 atoms, 48 k-points): from 5 s (bands at 15 k-points) to 28 s (bands at 105 k-points) on 16 vCPUs, summing to 43 s.", "r²SCAN+rVV10+SOC single point with band energies (11 atoms, 24 k-points, bands at 13 k-points): 25 s on 16 vCPUs (Intel Xeon).", "Together these used 46 vCPU-minutes."]}}